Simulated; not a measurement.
{"fragment": "AlH2(EtCp)", "formula": "AlC7H11", "abbreviations": {"EtCp": "ethylcyclopentadienyl, C7H9"}, "face": "NiAl(110)", "about": "Part of a network of reactions for the thermal atomic layer deposition of NiAl on itself. The slab was cut from the crystal at rev-vdW-DF2's lattice (a = 2.881 Å), and is 6.2 Å thick, with its lowest 50% of atoms held and Al and Ni outermost. In rev-vdW-DF2 it had the lowest surface energy of 8 endings of 5 low-index faces that aren't polar, each in its smallest cell, at chemical potentials midway between those of the film's equilibria with its two neighbouring solids. In rev-vdW-DF2's tests of this slab with Cl, CO and an adatom, a finer k-mesh than the energies' moved an energy of adsorption by up to 0.02 eV (1.2%), a wider cell (where the site was the same) by 0.01 eV (1.1%), and more held layers by 0.04 eV (2.9%), where the percentages are of those energies' mean size.", "method": "Plane-wave PAW DFT. rev-vdW-DF2 made the structures and vibrations, from starts that learned potentials proposed, and r²SCAN+rVV10, optB88-vdW and RPBE are single points on those structures. optB88-vdW is close kin to rev-vdW-DF2, so their agreement shows little, and RPBE has no dispersion, so it binds large fragments too weakly. A star marks what is adsorbed. Each fragment is alone in its cell on a clean face, where a film that grows is crowded and rough. Energies are electronic, with no zero-point energy unless they say so. The slab is Al32Ni32, with its lowest 32 atoms held, in a cell of 0.94 nm² by 25 Å, with a dipole correction. Its k-mesh is 2×2 shifted for structures and 3×3 for energies, which are extrapolated from a Gaussian smearing of 0.2 eV. Each energy had a search for lower electronic states. rev-vdW-DF2's also tested for a magnet, and the other methods have spin only where it found one. Free molecules and solids were relaxed in rev-vdW-DF2 too, in cells and meshes of their own, and each method has one cutoff for them and the slab. Atoms count as bonded within 1.22 times the sum of their covalent radii plus 0.1 Å, and hollows of different stacking aren't told apart. Wavenumbers are with the slab held still, so by the reduced mass the stretch of a bond to one of its atoms is too low, by up to about half where that atom is much the lighter.", "search": "The learned potential PET-MAD relaxed 64 starts, which were made by docking it at random sites. It then tried 32 changes to the lowest. Another learned potential relaxed 96 more starts. DFT relaxed 6 of the proposed structures. Its state came from none of those searches' starts, but from a second search or a saddle's descent.", "known_errors": ["Against 9 binding energies of H, O and small molecules on Ru, Rh and Ir, derived from measurements, the mean absolute error was 0.33 eV (29% of the mean size) in rev-vdW-DF2, 0.49 (43%) in r²SCAN+rVV10, 0.33 (29%) in optB88-vdW and 0.29 (25%) in RPBE. In rev-vdW-DF2, all of them were too strong. RPBE's error is mostly that of NH₃ and two alkanes, which it binds too weakly or not at all. In rev-vdW-DF2, 7 differences between them of over 0.2 eV (0.61 on average) were 25% off, and 100% had the right sign. So rev-vdW-DF2 missed our pass mark (0.2 eV and 25%, with differences under 50% off and 85% right in sign). Trends between faces are barely tested. No measured case had a halogen, a precursor or a large ligand, or was on Mo or a compound.", "In all 26 whole reactions that were checked against tabulated enthalpies (of metal halides, carbonyls and RuO₄), all four methods put the way from the gaseous precursor to the film too far uphill, by a mean 1.6 to 1.9 eV a molecule (47% to 57% of the mean size). Their spread doesn't show this error, and how it's shared among the steps is unknown.", "A random 75 early fragments were searched again, about three times as hard and from another seed. In rev-vdW-DF2 that found a state over 0.1 eV lower (3% of a mean formation energy) in 6 of them, by at most 0.8 eV. The larger ones among them had had about 50 to 65 starts on PET-MAD, where later ones have 112."], "first_starts_that_became_something_else_on_PET-MAD": {"Al(EtCp)* + 2 H*": 16, "AlH(EtCp)* + H*": 14}, "adsorption_energy_eV": {"reaction": "AlH2(EtCp)(g) → AlH2(EtCp)*", "rev-vdW-DF2": -2.26, "r²SCAN+rVV10": -2.73, "optB88-vdW": -2.17, "RPBE": -1.24, "range": "1.49 eV, 71% of their mean size (0.56 eV without RPBE)", "signs": "agree"}, "formation_energy_eV": {"reaction": "Al(solid) + 7 CH4(g) → AlH2(EtCp)* + 8.5 H2(g)", "rev-vdW-DF2": 5.46, "r²SCAN+rVV10": 5.99, "optB88-vdW": 5.37, "RPBE": 7.41, "range": "2.04 eV, 34% of their mean size (0.62 eV without RPBE)", "signs": "agree"}, "desorption": {"about": "Whole, by detailed balance with an ideal gas, assuming that every collision sticks with no barrier, on 15 sites a nm². It may react sooner. The adsorbate's atoms vibrate harmonically on a rigid slab, with imaginary modes and those under 50 cm⁻¹ raised to that, which understates the entropy of what is loosely bound.", "°C": [200, 300, 400], "rev-vdW-DF2_zero_point_change_on_adsorbing_eV": 0.0, "free_energy_of_adsorption_at_10_Pa_eV": {"rev-vdW-DF2": [-0.93, -0.65, -0.39], "r²SCAN+rVV10": [-1.39, -1.12, -0.85], "optB88-vdW": [-0.83, -0.56, -0.29], "RPBE": [0.1, 0.37, 0.64]}, "log10_rate_constant_per_s": {"rev-vdW-DF2": [-6.0, -1.9, 0.9], "r²SCAN+rVV10": [-11.0, -6.0, -2.6], "optB88-vdW": [-4.9, -1.1, 1.6], "RPBE": [4.9, 7.1, 8.6], "range": [15.9, 13.1, 11.2], "range_without_RPBE": [6.1, 4.9, 4.2]}}, "in_rev-vdW-DF2": {"bonded": "Al to 2 Al and 2 Ni; H to 1 Ni (×2)", "bonds_to_the_slab_Å": {"Al1–Ni(s)": [2.35, 2.38], "Al1–Al(s)": [2.82, 2.9], "H18–Ni(s)": [1.54], "H19–Ni(s)": [1.54]}, "own_bonds_Å": {"C2–C6": 1.53, "C6–C9": 1.5, "Al1–C10": 2.12, "C9–C10": 1.43, "Al1–C12": 2.11, "C10–C12": 1.47, "C12–C14": 1.42, "C9–C16": 1.41, "C14–C16": 1.41, "Al1–H18": 1.88, "Al1–H19": 1.91}, "bader_charge_e": 0.34, "bader_charges_e": {"Al1": 1.89, "C2": 0.03, "C6": 0.05, "C9": -0.04, "C10": -0.4, "C12": -0.4, "C14": -0.06, "C16": -0.06}, "work_function_eV": {"clean": 4.89, "with_it": 4.26}, "d_band_centre_of_the_bonded_atoms_when_clean_eV": -1.53, "largest_move_of_a_slab_atom_Å": 0.21, "wavenumbers_cm-1": "29 48 53 57 91 111 146 195 212 215 220 243 249 319 417 484 579 612 619 735 742 752 769 779 797 832 873 901 977 984 1034 1052 1060 1064 1170 1226 1249 1299 1342 1345 1365 1409 1424 1438 1449 1474 1686 1692 2862 2922 2932 2994 3008 3100 3110 3123 3138", "poses_and_their_eV_above_it_on_the_structures_mesh": [["Al to 2 Al and 2 Ni; H to 1 Ni (×2)", 0.0], ["Al to 2 Al and 1 Ni; H to 1 Al (×2)", 0.52], ["Al to 2 Al and 1 Ni; H to 1 Al (×2)", 0.54]], "structure_Å": "Al1 0.00 0.00 1.86; C2 -4.27 -1.04 3.86; H3 -5.30 -0.68 3.72; H4 -4.20 -1.52 4.84; H5 -4.09 -1.81 3.09; C6 -3.28 0.12 3.73; H7 -3.42 0.61 2.74; H8 -3.52 0.90 4.47; C9 -1.84 -0.27 3.87; C10 -0.73 0.62 3.75; H11 -0.79 1.71 3.77; C12 0.49 -0.16 3.91; H13 1.49 0.25 4.07; C14 0.09 -1.51 4.11; H15 0.76 -2.36 4.21; C16 -1.32 -1.57 4.09; H17 -1.91 -2.48 4.15; H18 -0.91 -1.60 1.50; H19 1.20 1.44 1.53; Al(s) 1.80 -1.23 -0.06; Al(s) -1.66 1.22 -0.07; Ni(s) -0.79 -1.23 0.01; Ni(s) 0.94 1.20 0.03"}, "doubts": ["Some of these results are doubtful; see the notes after them."], "notes_on_the_results": {"doubts": ["In DFT 3 of its 6 starts didn't stay whole, and the lowest of those became AlH(EtCp)* + H*, so this minimum may be a high and short-lived one, whose energy is no guide to how strongly the face binds it."]}, "run_times": ["a search for a fragment's poses with the learned potential PET-MAD (83 atoms): 302 s on 16 vCPUs (AMD EPYC).", "relaxations with a learned potential, and not DFT (83 atoms): 27 s on one shared H100.", "rev-vdW-DF2 relaxation of a slab, 7 runs (64 to 83 atoms): 23 to 232 s each on 16 vCPUs (AMD EPYC, Intel Xeon).", "rev-vdW-DF2 single point on a slab, with a search for lower electronic states, 3 runs (64 to 83 atoms): 12 to 167 s each on 16 vCPUs (AMD EPYC).", "r²SCAN+rVV10 single point on a slab, with a search for lower electronic states, 2 runs (64 to 83 atoms): 68 to 102 s each on 16 vCPUs (AMD EPYC).", "optB88-vdW single point on a slab, with a search for lower electronic states, 2 runs (64 to 83 atoms): 25 to 34 s each on 16 vCPUs (AMD EPYC).", "RPBE single point on a slab, with a search for lower electronic states, 2 runs (64 to 83 atoms): 17 to 21 s each on 16 vCPUs (AMD EPYC).", "rev-vdW-DF2 force constants of an adsorbate by finite differences in the DFT code, 4 runs (83 atoms): 167 to 262 s each on 16 vCPUs (AMD EPYC)."]}